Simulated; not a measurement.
{"formula": "Ti2RhAuAl2", "space_group": "P-6m2", "property": "a calculation that gave no result", "of": {"calculation": "magnetocrystalline anisotropy", "settings": {"functional": "r2SCAN", "self-consistent": false}}, "method": {"name": "magnetocrystalline anisotropy, for the crystal as relaxed in r²SCAN", "program": "dft"}, "notes": ["The remaining notes are on the crystal's structure and ground state.", "r²SCAN can give a metal moments that are too large, or that the real one lacks, and can choose the wrong order."], "structure": {"cell": {"a": 4.413, "c": 5.537}, "sites": [["Ti", "2g", 0, 0, 0.2308], ["Rh", "1c", "1/3", "2/3", 0], ["Au", "1f", "2/3", "1/3", 0.5], ["Al", "1d", "1/3", "2/3", 0.5], ["Al", "1e", "2/3", "1/3", 0]], "relaxed_in": "r²SCAN", "starting_structure": "a calculated one from the Open Quantum Materials Database"}, "ground_state": {"method": "r²SCAN", "program": "dft", "energy_above_hull_meV_per_atom": 57, "magnetic_order": "antiferromagnetic"}, "notes_on_the_results": {"notes": ["The anisotropy is not settled, since the spins' response to spin–orbit coupling could not be solved."]}, "run_times": {"this_calculation": ["r²SCAN single point with force-theorem magnetic anisotropy, stopped by an error (12 atoms, 324 k-points, spin-polarised): 72 s on 16 vCPUs (AMD EPYC)."]}}